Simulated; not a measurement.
{"formula": "PbPtCrO6", "space_group": "P-31c", "property": "refractive index and optical absorption", "method": {"name": "r²SCAN by independent particles, moved to HSE06's gap, without excitons, local fields, phonons or spin–orbit coupling", "program": "dft", "known_error": "We have no test on magnets, and in our tests on 54 other crystals with direct gaps over 1.2 eV, it missed the refractive index measured below the gap by 3% on average."}, "notes": ["HSE06 can hold up moments and open a false gap in a compound that is really a metal, as many with one d electron or a mixed valence are.", "The onsets share the error of HSE06's gap. In our tests on 44 magnetic insulators of 3d metals, HSE06 missed the measured gap, mostly an edge of absorption, by 0.7 eV on average, and was usually too wide.", "The remaining notes are on the crystal's structure and ground state.", "r²SCAN can choose the wrong magnetic order, or give one to a crystal that really has none."], "caution": "Some of these results are doubtful; see the notes after them.", "values": {"refractive_index_at_long_wavelengths": 3.22, "electronic_permittivity": 10.4, "refractive_index_at_589_nm": 3.42, "refractive_index_at_589_nm_by_polarisation": {"across c": 3.56, "along c": 3.12}, "birefringence_at_long_wavelengths": 0.062, "birefringence_at_589_nm": 0.666, "abbe_number": null, "onset_of_direct_absorption_at_1_per_μm_eV": 1.42, "onset_above_band_gap_eV": 0.04, "onset_of_direct_absorption_at_10_per_μm_eV": 1.62, "direct_absorption_at_589_nm_per_μm": 30, "efficiency_of_an_ideal_solar_cell_0.5_μm_thick_by_direct_absorption_percent": 31.7}, "structure": {"cell": {"a": 5.099, "c": 9.249}, "sites": [["Pb", "2b", 0, 0, 0], ["Pt", "2c", "1/3", "2/3", 0.25], ["Cr", "2d", "2/3", "1/3", 0.25], ["O", "12i", 0.0127, 0.3676, 0.6354]], "relaxed_in": "r²SCAN", "starting_structure": "a calculated one from the Alexandria database"}, "ground_state": {"method": "r²SCAN", "program": "dft", "energy_above_hull_meV_per_atom": 167, "magnetic_order": "antiferromagnetic", "kind_of_order_is_decided_in_this_method": false}, "notes_on_the_results": {"notes": ["Every transition is moved up by 1.19 eV, which makes the least direct gap 1.42 eV, as in HSE06. The band gap in HSE06 is 1.38 eV, and without phonons nothing is absorbed between the two.", "The transition across r²SCAN's least direct gap is weak: its Kane energy 2|p|²/m is 0.06 eV, as a mean over polarisations (0.09 across c and 0.00 along c). The first transition at that point whose mean Kane energy is 1 eV or more lies 2.77 eV higher.", "Some polarisation reaches 1 per μm at 1.42 eV, and at 1.53 eV all of them do, a spread of 0.11 eV. By axis, it is first reached at 1.42 eV across c and 1.46 eV along c.", "Up to 8 eV, the mean ε₂, smoothed by 0.1 eV, has peaks of 11 at 1.8 eV and 8.0 at 6.3 eV.", "Light of 589 nm lies above the direct gap, so the index there is the real part of a complex one, which we haven't tested and which can change fast with the wavelength. The mean index doesn't rise from 656 nm to 486, where it is 3.66 and 2.85, so it has no Abbe number.", "Sunlight (AM1.5G) offers 33.8 mA/cm² above the band gap of 1.38 eV, of which a film 500 nm thick on a mirror, with no reflection at its front, absorbs 31.9. With only the radiative loss of a perfect absorber with that gap, a film's efficiency would be 31.7%. That is as uncertain as the absorption near the edge.", "The shift exceeds the gap that it corrects, so the strength of the absorption near the edge is uncertain. Where that absorption is strong, the index is uncertain too, even at long wavelengths. In a magnet one shift for all transitions is crude, and those within an ion's own shell, which colour many such crystals, are missing. Its magnetic order, with its orbitals, has less symmetry than the given structure, and so adds to any difference between polarisations. Domains, or warmth, would average that part out. If p, d or f levels of Pb and Pt form a band edge, spin–orbit coupling mixes them, which can brighten a weak or forbidden transition, though not one that parity forbids, and can shrink the spread between polarisations.", "The order of its spins splits polarisations that the given structure makes alike, so the spread of the onsets is unsure, and the birefringence may owe something to that order.", "The remaining notes are on the crystal's structure and ground state.", "The magnetic order is undecided, since the states that were compared may fill their orbitals differently.", "In its magnetic order, a distortion strains the crystal by up to 0.3% and shifts atoms by up to 0.01 Å, which is averaged out in the structure that is given.", "The ground state's band edges weren't searched for again with spin–orbit coupling, so its gap with that may be too wide.", "Without a U, the gap in r²SCAN of a compound with moments on an open d shell can be several times too narrow."]}, "run_times": {"this_property": ["HSE06 single point with band energies (36 atoms, 16 k-points, bands at 5 k-points, spin-polarised): 3.0 min on 16 vCPUs (Intel Xeon).", "r²SCAN single point with independent-particle optics (36 atoms, 90 k-points, 45-point k-mesh for the optics, 300 bands, k·p interpolation between the k-points, spin-polarised): 2.7 min on 16 vCPUs (Intel Xeon).", "r²SCAN single point with independent-particle optics (36 atoms, 90 k-points, 1 k-point for the optics, 81 empty bands, spin-polarised): 1.9 min on 16 vCPUs (Intel Xeon).", "Together these used 2.0 vCPU-hours."]}}